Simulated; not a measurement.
{"material": "amorphous SiO₂/largely crystalline HfO₂ with an oxide layer of 75% Be and 25% In", "family": "dipole layers between amorphous silica and largely crystalline hafnia", "design": {"dopant": "In", "codopant": "Be", "share": 75}, "added_cations_1e14_per_cm2": {"Be": 5.44, "In": 1.81}, "method": "Learned potentials made this structure. NEP89 quenched the two films, and PET-MAD relaxed them, and then, with every mass set to 25 u, melted the middle of the stack at 5000 K, held it at 3200 K for 4.5 ps, cooled it to 1400 K in 9 ps and then to 100 K, and relaxed it. r²SCAN at 500 eV (PAW, Γ point, dipole correction) then relaxed it for up to 12 steps, towards 0.12 eV/Å. Atoms tagged 0 stayed where the potentials put them, and those tagged 2 moved as one body. The undoped stacks' and crystalline oxides' values were calculated beforehand in the DFT code, with the same PAW files. A threshold shift is the vacuum step of a blank, which is the same stack with a layer of HfO₂, less this stack's.", "check_against_measurements": "This method missed its check: for six elements, differences between mean shifts were 0.32 V off, where 0.25 was allowed and predicting no change gives 0.44. That supports a large change's direction, and not its size. The other quantities are unchecked. No measured shift was compared for Be. No measured shift was compared for In.", "limits": "There is no silicon channel, gate metal or fixed charge, and the layer was put at the interface by hand. The potentials have no explicit long-range electrostatics. PET-MAD's energies favour large dipoles more than r²SCAN's do, so it probably exaggerates differences between layers. The slab's free faces can set its gap. The melt's height is fixed by an assumed volume for each oxide, which the added thickness mostly repeats.", "note": "This is one small glass. Its step scatters from glass to glass by 0.6 to 1.2 V, depending on the layer, so only the mean of many is a prediction. A state's shares are as the DFT code divides it among the atoms, and another division would give other shares.", "zero_of_the_shifts": "The blank only adds HfO₂ to HfO₂, which should shift nothing, yet its vacuum step lies 0.26 ± 0.05 V from that of the stack with no layer, for an unknown cause. So the zero of these shifts is unsure by about that much, and those from the blank were mostly more negative than the measured ones.", "threshold_shift_of_all_cells_V": {"mean": 0.143, "standard_error": 0.076, "cells": 128, "mean_from_the_stack_with_no_layer": 0.407}, "r2SCAN": {"vacuum_step_hafnia_less_silica_eV": -1.675, "slab_gap_eV": 4.172, "highest_filled_state_shares": {"Si": 0.01, "O": 0.94, "Hf": 0.05, "In": 0.01, "Be": 0.0}, "lowest_empty_state_shares": {"Si": 0.0, "O": 0.4, "Hf": 0.6, "In": 0.0, "Be": 0.0}, "threshold_shift_V": 0.069, "largest_force_left_eV_per_angstrom": 0.458, "dopants": {"Be": {"effective_coordination_number": 3.25, "oxygen_bond_angstrom": 1.581, "share_of_its_oxygens_on_Si": 0.12, "share_of_its_oxygens_on_Hf": 0.82}, "In": {"effective_coordination_number": 4.77, "oxygen_bond_angstrom": 2.089, "share_of_its_oxygens_on_Si": 0.62, "share_of_its_oxygens_on_Hf": 0.25}}, "Si_O_Si_bridges": 43, "oxygens_on_one_Si": 10, "O_O_bonds": 0}, "structure_from_the_learned_potentials": {"cell_angstrom": [10.5, 10.5, 28.0], "elements": "Si Si O O Si O O Si O Si Si Si O O O O Si Si O O O O Si O O O O O Si O Si O O O O O Si O Si O Si O O O O O O O O O Si O Si Si Si Si O Si O O O O O Si Si O O O O O O Si O Hf O Hf O O O O O O O O O Hf O Hf Hf O O O O O O Hf Hf O Hf Hf O O O O O O Hf Hf O Hf Hf Hf O O Hf O Hf O O Hf O Hf O O Hf Hf O Hf O O O O O O Hf O O O O Hf O Hf O O O In O Be O O Be O Be Be Be O O In Be O O", "tags": "01100001000110100010110101011010010101101011100000010111000111101101010122212111112121121221121211112112222111212221222222221211222111221122111111111111111111111", "positions_angstrom": [[4.136, 7.156, 6.465], [7.251, 8.943, 12.427], [8.276, 1.877, 14.072], [8.192, 3.64, 8.783], [0.783, 10.255, 6.117], [3.46, 0.611, 9.149], [5.888, 6.121, 8.683], [2.73, 6.644, 10.868], [10.328, 5.417, 8.061], [1.398, 2.364, 6.61], [1.23, 7.497, 6.036], [8.208, 8.707, 15.258], [7.676, 7.695, 11.466], [1.045, 3.868, 6.186], [2.652, 2.668, 10.245], [9.166, 0.664, 8.982], [3.33, 0.616, 7.541], [4.938, 7.411, 9.08], [7.221, 8.446, 13.991], [4.761, 0.127, 7.002], [3.761, 4.68, 13.586], [8.596, 4.472, 13.798], [5.347, 4.935, 7.661], [3.03, 0.408, 11.843], [4.253, 4.158, 8.57], [5.83, 9.52, 12.007], [7.31, 9.97, 7.218], [1.419, 6.748, 9.942], [8.952, 6.827, 11.0], [4.71, 5.647, 6.345], [8.683, 3.701, 10.337], [0.608, 2.029, 7.991], [0.932, 1.259, 5.481], [1.013, 0.66, 10.208], [3.703, 7.352, 8.023], [3.076, 5.094, 10.796], [5.804, 9.42, 7.286], [4.825, 3.389, 11.375], [7.745, 3.258, 13.208], [8.168, 1.87, 6.836], [10.452, 1.564, 9.398], [9.794, 10.191, 6.713], [9.018, 10.122, 14.887], [4.002, 2.081, 13.703], [2.254, 7.118, 12.342], [0.265, 6.257, 5.592], [1.03, 7.616, 7.665], [5.348, 8.243, 6.218], [2.071, 10.156, 7.135], [5.714, 8.797, 8.79], [7.937, 3.423, 7.209], [10.073, 2.867, 10.287], [8.584, 0.428, 7.46], [2.58, 1.047, 10.432], [3.776, 3.818, 10.155], [0.807, 7.339, 13.08], [6.418, 3.913, 7.033], [10.377, 4.962, 6.499], [2.784, 7.264, 5.608], [4.131, 7.398, 10.49], [10.082, 6.874, 12.14], [7.879, 3.009, 11.605], [0.034, 1.088, 13.1], [0.256, 6.779, 8.83], [4.658, 3.459, 13.02], [8.677, 5.259, 10.741], [2.973, 2.084, 6.912], [9.476, 7.42, 9.571], [0.846, 8.879, 5.265], [0.823, 6.262, 14.334], [8.918, 4.305, 6.254], [9.132, 0.49, 13.49], [3.677, 0.33, 22.67], [10.297, 7.328, 21.207], [6.163, 2.079, 20.907], [8.844, 5.457, 18.528], [6.161, 5.578, 20.914], [4.874, 7.411, 19.04], [1.887, 1.204, 15.426], [7.523, 0.238, 18.626], [7.533, 3.718, 18.901], [2.089, 9.067, 16.782], [0.912, 9.076, 20.915], [0.594, 8.809, 13.588], [0.909, 5.579, 20.92], [0.919, 7.415, 17.48], [10.087, 3.729, 19.022], [2.384, 2.079, 22.299], [6.0, 0.301, 17.027], [8.926, 3.827, 22.675], [8.886, 2.084, 20.711], [4.848, 2.094, 17.219], [10.098, 0.428, 19.043], [3.639, 2.085, 20.715], [7.475, 9.108, 16.682], [10.297, 3.828, 21.204], [3.381, 2.183, 18.619], [0.644, 3.94, 15.335], [3.59, 5.681, 18.532], [8.689, 1.913, 18.545], [6.162, 9.077, 20.912], [2.31, 0.335, 18.646], [2.601, 6.123, 16.68], [3.638, 9.076, 20.718], [3.675, 3.828, 22.673], [8.884, 5.577, 20.719], [2.383, 5.577, 22.304], [3.501, 9.175, 18.62], [4.547, 9.322, 16.884], [8.584, 8.952, 18.549], [2.383, 9.077, 22.302], [0.807, 0.322, 17.246], [8.926, 0.331, 22.665], [8.924, 7.328, 22.677], [7.632, 9.076, 22.3], [10.156, 9.067, 17.286], [10.3, 0.328, 21.198], [6.484, 3.827, 22.725], [3.634, 5.577, 20.717], [7.634, 2.079, 22.296], [3.674, 7.327, 22.672], [5.05, 0.329, 21.201], [6.487, 0.33, 22.725], [1.234, 3.826, 22.731], [2.373, 5.036, 15.005], [7.632, 5.577, 22.302], [9.668, 1.525, 16.708], [9.51, 5.358, 15.313], [1.237, 0.329, 22.725], [1.234, 7.33, 22.735], [6.484, 7.329, 22.727], [10.406, 5.688, 17.2], [4.795, 0.286, 19.061], [2.314, 7.386, 18.883], [5.046, 3.828, 21.2], [8.886, 9.074, 20.717], [5.955, 0.42, 15.115], [10.019, 7.302, 19.079], [0.912, 2.08, 20.912], [5.047, 7.326, 21.201], [3.356, 9.587, 14.395], [6.208, 3.754, 17.452], [7.527, 7.115, 18.507], [4.801, 3.835, 19.048], [9.053, 7.336, 15.417], [1.708, 10.5, 13.469], [5.39, 5.645, 17.378], [1.452, 2.743, 16.02], [3.006, 3.348, 15.851], [8.027, 4.842, 16.684], [8.45, 1.67, 15.746], [1.408, 2.345, 17.593], [3.216, 2.059, 15.059], [0.985, 3.581, 18.412], [6.047, 6.835, 18.174], [2.344, 4.108, 18.836], [8.35, 10.17, 12.348], [4.862, 0.074, 13.396], [3.367, 9.276, 15.859], [6.186, 3.466, 13.597], [7.345, 2.091, 16.778]]}, "structure_after_r2SCAN": {"cell_angstrom": [10.5, 10.5, 28.0], "elements": "Si Si O O Si O O Si O Si Si Si O O O O Si Si O O O O Si O O O O O Si O Si O O O O O Si O Si O Si O O O O O O O O O Si O Si Si Si Si O Si O O O O O Si Si O O O O O O Si O Hf O Hf O O O O O O O O O Hf O Hf Hf O O O O O O Hf Hf O Hf Hf O O O O O O Hf Hf O Hf Hf Hf O O Hf O Hf O O Hf O Hf O O Hf Hf O Hf O O O O O O Hf O O O O Hf O Hf O O O In O Be O O Be O Be Be Be O O In Be O O", "tags": "01100001000110100010110101011010010101101011100000010111000111101101010122212111112121121221121211112112222111212221222222221211222111221122111111111111111111111", "positions_angstrom": [[4.136, 7.156, 6.465], [7.22, 9.054, 12.124], [8.244, 1.894, 13.799], [8.192, 3.64, 8.783], [0.783, 10.255, 6.117], [3.46, 0.611, 9.149], [5.888, 6.121, 8.683], [2.725, 6.627, 10.865], [10.328, 5.417, 8.061], [1.398, 2.364, 6.61], [1.23, 7.497, 6.036], [8.116, 8.779, 14.928], [7.616, 7.716, 11.28], [1.045, 3.868, 6.186], [2.602, 2.726, 10.151], [9.166, 0.664, 8.982], [3.33, 0.616, 7.541], [4.938, 7.411, 9.08], [7.112, 8.557, 13.681], [4.761, 0.127, 7.002], [3.933, 4.854, 13.359], [8.731, 4.482, 13.485], [5.347, 4.935, 7.661], [3.107, 0.603, 11.781], [4.253, 4.158, 8.57], [5.856, 9.71, 11.662], [7.31, 9.97, 7.218], [1.401, 6.755, 9.964], [8.945, 6.869, 10.957], [4.71, 5.647, 6.345], [8.732, 3.735, 10.286], [0.608, 2.029, 7.991], [0.932, 1.259, 5.481], [1.02, 0.664, 10.194], [3.703, 7.352, 8.023], [3.07, 5.089, 10.774], [5.804, 9.42, 7.286], [4.86, 3.37, 11.272], [7.782, 3.303, 13.012], [8.168, 1.87, 6.836], [10.45, 1.565, 9.392], [9.794, 10.191, 6.713], [8.993, 10.141, 14.581], [4.154, 2.238, 13.685], [2.21, 7.002, 12.372], [0.265, 6.257, 5.592], [1.03, 7.616, 7.665], [5.348, 8.243, 6.218], [2.071, 10.156, 7.135], [5.714, 8.797, 8.79], [7.937, 3.423, 7.209], [10.112, 2.893, 10.268], [8.584, 0.428, 7.46], [2.567, 1.122, 10.371], [3.77, 3.826, 10.117], [0.78, 7.544, 12.996], [6.418, 3.913, 7.033], [10.377, 4.962, 6.499], [2.784, 7.264, 5.608], [4.115, 7.402, 10.492], [9.999, 6.947, 12.192], [7.818, 3.011, 11.426], [0.022, 1.224, 12.914], [0.256, 6.779, 8.83], [4.758, 3.554, 12.91], [8.762, 5.286, 10.704], [2.973, 2.084, 6.912], [9.497, 7.468, 9.548], [0.846, 8.879, 5.265], [0.823, 6.706, 14.425], [8.918, 4.305, 6.254], [9.151, 0.526, 13.211], [3.709, 0.472, 22.228], [10.329, 7.469, 20.765], [6.195, 2.22, 20.465], [8.852, 5.592, 18.128], [6.193, 5.719, 20.472], [4.891, 7.552, 18.615], [2.028, 1.41, 15.204], [7.561, 0.36, 18.231], [7.51, 3.878, 18.484], [2.096, 9.235, 16.389], [0.944, 9.218, 20.473], [0.648, 9.072, 13.195], [0.941, 5.72, 20.478], [0.936, 7.542, 16.985], [10.074, 3.875, 18.624], [2.416, 2.22, 21.857], [6.0, 0.348, 16.677], [8.957, 3.968, 22.234], [8.918, 2.225, 20.269], [4.611, 2.086, 16.551], [10.127, 0.59, 18.628], [3.671, 2.227, 20.273], [7.416, 9.169, 16.362], [10.328, 3.97, 20.762], [3.291, 2.397, 18.167], [0.756, 4.127, 14.804], [3.608, 5.845, 18.078], [8.686, 2.058, 18.149], [6.194, 9.219, 20.47], [2.322, 0.524, 18.234], [2.694, 6.358, 16.281], [3.669, 9.218, 20.276], [3.707, 3.969, 22.231], [8.915, 5.718, 20.277], [2.415, 5.718, 21.862], [3.472, 9.326, 18.208], [4.568, 9.365, 16.512], [8.62, 9.068, 18.142], [2.415, 9.218, 21.86], [0.811, 0.506, 16.844], [8.958, 0.472, 22.224], [8.956, 7.469, 22.235], [7.664, 9.218, 21.858], [10.174, 9.213, 16.868], [10.332, 0.47, 20.756], [6.516, 3.968, 22.283], [3.666, 5.718, 20.275], [7.666, 2.22, 21.854], [3.706, 7.468, 22.23], [5.082, 0.47, 20.759], [6.518, 0.471, 22.283], [1.266, 3.968, 22.289], [2.437, 5.276, 14.609], [7.664, 5.718, 21.86], [9.62, 1.654, 16.309], [9.555, 5.475, 14.961], [1.269, 0.47, 22.283], [1.266, 7.471, 22.293], [6.516, 7.47, 22.286], [10.486, 5.706, 16.849], [4.832, 0.423, 18.617], [2.305, 7.537, 18.445], [5.078, 3.969, 20.758], [8.918, 9.216, 20.275], [6.066, 0.458, 14.773], [10.04, 7.426, 18.623], [0.944, 2.221, 20.47], [5.079, 7.467, 20.759], [3.394, 9.631, 14.055], [6.23, 3.914, 16.993], [7.54, 7.234, 18.13], [4.808, 3.886, 18.532], [8.927, 7.397, 15.107], [1.768, 10.771, 13.369], [5.442, 5.8, 16.958], [1.554, 2.96, 15.603], [3.035, 3.695, 15.658], [8.053, 4.939, 16.282], [8.378, 1.753, 15.408], [1.336, 2.571, 17.191], [3.648, 2.28, 15.217], [0.946, 3.859, 17.938], [6.069, 7.006, 17.737], [2.326, 4.316, 18.432], [8.402, 10.202, 12.049], [4.88, 0.2, 13.112], [3.398, 9.326, 15.498], [6.284, 3.651, 13.493], [7.264, 2.198, 16.431]]}, "run_times": ["melt and quench of 2 cells with the learned potential PET-MAD, 64 runs (161 atoms): 4,097 to 6,039 s each on 4 vCPUs (AMD EPYC).", "r²SCAN relaxation, 128 runs (161 atoms): 120 to 942 s each on 16 vCPUs (AMD EPYC, Intel Xeon).", "HSE06 single point, 4 runs (161 atoms): 430 to 622 s each on 16 vCPUs (AMD EPYC)."]}